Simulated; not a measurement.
{"film": "amorphous InGaZnO₄", "defect": "one added H", "series": "Added H atoms in amorphous InGaZnO₄, from site to site", "method": "Plane-wave PAW DFT in our DFT code, at the one k-point (¼, ¼, ¼) and at the film's own fixed lattice. r²SCAN found the structures, with the middle of a smooth cutoff at 330 eV in the searches and then at 540 eV. HSE06, DD-PBE0 and HISS are single points at those structures, at 510 eV. DD-PBE0 has 1/ε∞ = 0.276 of exact exchange, by the film's calculated ε∞, and HISS is a double range-separated hybrid. An even number of electrons was relaxed without spin, and then tested for a lower magnetic state in r²SCAN, but in the hybrids only at saddles with a narrow gap. \"HSE06, relaxed\" is no single point, but has each structure converged again in HSE06. At each charge DFT relaxed starting structures about the site, and for a full shell that stayed there a learned potential proposed more. The lowest form at the site was taken, which needn't be the lowest in the cell. Where hops were searched, it then settled, step by step, into any lower minimum that it reaches with its electrons kept, either over less than 0.2 eV or, if that minimum is no hop away, by a way no higher than its lowest hop. Values are for the settled form unless they say otherwise. H was searched throughout one sphere, of radius 3.5 Å about an O, so its forms lie at different places. At +1 it's a hydroxyl. At −1 it was searched as H⁻ on metal, and separately as a hydroxyl beside two electrons that metals trap within 4.2 Å of the H, and a level takes the lower of those in each method unless it says otherwise. That second search mostly began by drawing two metals together as the O between them made way. It had no learned potential, hops or settling, so how fast its form arises is unknown, and charge 0 wasn't started from it. A hop moves an O or H by over 1.5 Å to another site, or changes what an H is bonded to. It keeps any trapped electrons at every minimum and saddle on its way, and in r²SCAN has a barrier back of at least 0.15 eV. Its barrier is r²SCAN's highest saddle over the start, with no zero-point energy or correction for images. Where it has several, those within 0.1 eV of that one were tested too, and some lower ones, as where its prefactor is large. Its rate adds the waiting time over any of them that lengthens the wait by a quarter or more in some method. An untested one may still be the slowest. A rate is along that one way, and counts no time in any minimum but the start. A hop's end may fall further. A single hop may be undone, so these aren't the activation energies of diffusion. Climbing-image nudged elastic bands (NEBs) ran towards the likeliest neighbouring minima. A saddle was sought at each hump, and any that converged was relaxed down both sides, until saddles, or NEBs with no hump, joined the two ends, or a few rounds had run. The lowest hops found are given, with each sort of end in turn. Rates are from harmonic transition-state theory with quantum modes and no thermal expansion, times Skodje and Truhlar's tunnelling factor for a parabolic barrier. A prefactor is one saddle's rate divided by exp(−barrier/kT), so it includes the zero-point energy, which the barrier leaves out. Every method's rate has r²SCAN's prefactor, in which any other mode within 15 cm⁻¹ of zero counts as 15. The modes are the whole cell's, at the lower cutoff. Structures and charges are r²SCAN's. In, Ga and Zn count as bonded to O within 2.65, 2.35 and 2.5 Å, and to H within 2.45, 2.2 and 2.25. A bond to O is broken or made if it passes that by 0.15 Å on both sides. Coordinates are in Å from the O, the vacant site, the H or the middle of two H.", "film's_making": "The film is modelled by 8 cubic, periodic and stoichiometric cells of 168 atoms, with no surface and no hydrogen of their own. A learned potential cooled each from a melt, at 10 K/ps from 1,900 to 700 K, at no pressure. r²SCAN relaxed the cells to zero pressure, though a cube keeps a shear stress of about 1 GPa, and aged them: it put a vacancy (neutral, and +2) or a proton at each O, or a hydride beside each metal atom, relaxed, undid that and relaxed again, and kept any form that was over 0.04 eV lower with no O–O or metal–metal bond. A wider search can still find lower ones. A sputtered or ALD film isn't made so, and its structure may differ.", "known_errors": "At 34 sites r²SCAN's search was repeated with twice the effort and another seed. Of their 50 lowest barriers, 37 stayed within 0.05 eV. The rest moved by a median of 24%, and three several-fold, mostly as the defect began in another form. At the full cutoff and with opposite finite differences, 12 hops' r²SCAN prefactors moved by 0.08 of a decade (root mean square; 20%), but the harmonic approximation itself wasn't tested. Converged again in cells eight times as large, in r²SCAN at the lower cutoff, 61 barriers moved by 0.10 eV (root mean square; 12% of their mean), and most where the defect rearranges the film widely. Nine more had saddles whose filled level lay over r²SCAN's conduction edge or within 0.3 eV of it, and at least four of those ionised. Even with their electrons kept at the defect, the nine fell by 25% on average (17% in HSE06 at those structures), and two by over 75%. At the same structures, 31 r²SCAN barriers differed in VASP by 0.05 eV (root mean square; 6%). Against the RPA at the same structures, 36 barriers of defects with H were on average 12% lower in r²SCAN, and 7 to 8% in HSE06 and DD-PBE0, while HISS's scattered by 12%. For 24 of bare vacancies, the root mean square difference was 5% in HSE06 and DD-PBE0, 10% in r²SCAN and 14% in HISS. ", "lab_check": "We found no measurement of single hops in a film, or of H⁻'s, so only H⁺'s long-range diffusion was tested. For H⁺ in crystalline In₂O₃, HSE06's diffusivity at 450 °C was 6 times the measured one, within our bar of 30 times, but its activation energy was 44% (0.21 eV) too high, which misses our bar of 25%. In amorphous InGaZnO₄, HSE06's diffusivity (a geometric mean of eight cells) was off from four measured ones by a factor of 12 (from the logarithms' root mean square), within the bar of 30, being about 12 times too low at 100 °C and 19 times too high at 400. Its activation energy was 54% (0.44 eV) over the slope through those four, which misses the bar of 25%, and the other methods' were 46 to 68% over. The search was widened after the first comparison, in which HSE06 had a factor of 14 and 61%. The four are from one study, by way of a later paper's figure, of films rich in H whose ratio we took to be 1:1:1, and don't lie on one line: deuterium's slope up to 200 °C is 0.89 eV, and H's from 300 °C is 1.29. In crystalline ZnO, where we set no bar as measured slopes disagree, HSE06's diffusivity at 300 °C was about 85 times two measured ones, which traps may lower. Models of films' anneals and transistors' drift that were built on like calculations have missed their tests against measurements.", "cell": {"atoms": "In24 Ga24 Zn24 O96", "side_Å": 12.96, "film's_density_g/cm³": 5.84}, "site": "cell 4, site 92, an O that was chosen at random, apart from its cell's others", "charges": [{"charge": "+1", "start": {"hydrogen_is": "a hydroxyl", "hydrogen": [{"nearest_O_Å": 0.97, "next_O_Å": 2.75, "between_those_O_Å": 3.02, "nearest_O's_metals": "In at 2.18 Å (5 O), In at 2.23 Å (6 O), In at 2.52 Å (6 O)", "Bader_charge_e": 0.57}]}, "search": "17 relaxations at neighbouring places, 23 NEBs and 32 saddles", "hops": [{"hop": "the proton moves to another O", "saddles_on_the_way": 1, "H_moves_Å": [1.96], "film's_change": {"furthest_move": "O by 0.44 Å"}, "saddle": {"its_unstable_mode_moves_most": "H", "hydrogen": [{"nearest_O_Å": 1.23, "next_O_Å": 1.25, "between_those_O_Å": 2.43, "nearest_O's_metals": "In at 2.10 Å (5 O), In at 2.14 Å (5 O), In at 2.41 Å (6 O)", "Bader_charge_e": 0.6}], "atoms_within_3.5_Å_of_the_moving_H_xyz": "H 0.00 0.00 0.00; O 0.51 -0.21 1.10; O -0.04 0.23 -1.23; In 2.13 -0.30 -0.68; O 1.05 -2.27 -0.58; In 0.05 2.43 -1.14; O 2.03 1.74 -0.50; In 0.46 1.56 2.25; In -0.28 -1.67 -2.21; In 0.67 -2.30 1.51; O -0.65 2.66 0.79; O -2.22 -1.87 -1.53; O -1.36 -2.65 1.78", "imaginary_wavenumber_cm⁻¹": 1100}, "end": {"hydrogen_is": "a hydroxyl", "hydrogen": [{"nearest_O_Å": 0.974, "next_O_Å": 2.27, "between_those_O_Å": 2.87, "nearest_O's_metals": "In at 2.23 Å (5 O), In at 2.28 Å (6 O), In at 2.52 Å (6 O)", "Bader_charge_e": 0.58}]}, "end_over_the_start_eV": {"r²SCAN": 0.1, "HSE06": 0.06, "DD-PBE0": 0.04, "HISS": -0.05, "HSE06, relaxed": 0.06}, "barrier_eV": {"r²SCAN": 0.55, "HSE06": 0.51, "DD-PBE0": 0.52, "HISS": 0.49, "HSE06, relaxed": 0.51}, "barrier's_range_across_methods": {"eV": 0.06, "percent_of_their_mean": 12}, "zero-point_change_eV": -0.09, "rates": {"100 °C": {"prefactor_THz": 180.0, "log10_of_the_rate_per_second": {"r²SCAN": 6.8, "HSE06": 7.3, "DD-PBE0": 7.3, "HISS": 7.6, "HSE06, relaxed": 7.3}, "range_in_decades": 0.8, "H's_rate_over_D's": 5.8}, "250 °C": {"prefactor_THz": 49.0, "log10_of_the_rate_per_second": {"r²SCAN": 8.4, "HSE06": 8.7, "DD-PBE0": 8.7, "HISS": 9.0, "HSE06, relaxed": 8.8}, "range_in_decades": 0.6, "H's_rate_over_D's": 3.3}, "400 °C": {"prefactor_THz": 26.0, "log10_of_the_rate_per_second": {"r²SCAN": 9.3, "HSE06": 9.6, "DD-PBE0": 9.5, "HISS": 9.7, "HSE06, relaxed": 9.6}, "range_in_decades": 0.5, "H's_rate_over_D's": 2.5}}}, {"hop": "the proton moves to another O", "saddles_on_the_way": 2, "at_the_highest": "H turns on its O", "H_moves_Å": [3.73], "film's_change": {"furthest_move": "O by 0.47 Å"}, "saddle": {"its_unstable_mode_moves_most": "H", "hydrogen": [{"nearest_O_Å": 0.971, "next_O_Å": 2.06, "between_those_O_Å": 2.72, "nearest_O's_metals": "In at 2.14 Å (5 O), In at 2.19 Å (6 O)", "Bader_charge_e": 0.55}], "atoms_within_3.5_Å_of_the_moving_H_xyz": "H 0.00 0.00 0.00; O -0.31 0.21 -0.90; O 1.29 -1.55 0.43; In -0.06 -1.93 -1.26; In -0.40 2.27 -0.36; O 1.01 1.79 1.18; Zn 1.96 0.11 1.34; O -1.36 0.53 2.75; O -2.13 -2.16 -0.95; O -2.40 2.30 0.50; Zn 2.90 -1.52 -0.93", "imaginary_wavenumber_cm⁻¹": 157}, "end": {"hydrogen_is": "a hydroxyl", "hydrogen": [{"nearest_O_Å": 0.97, "next_O_Å": 2.41, "between_those_O_Å": 2.82, "nearest_O's_metals": "Zn at 2.03 Å (4 O), Zn at 2.07 Å (5 O), In at 2.35 Å (6 O)", "Bader_charge_e": 0.58}]}, "end_over_the_start_eV": {"r²SCAN": 0.11, "HSE06": 0.07, "DD-PBE0": 0.06, "HISS": 0.03, "HSE06, relaxed": 0.08}, "barrier_eV": {"r²SCAN": 0.57, "HSE06": 0.55, "DD-PBE0": 0.55, "HISS": 0.57, "HSE06, relaxed": 0.55}, "barrier's_range_across_methods": {"eV": 0.02, "percent_of_their_mean": 4}, "zero-point_change_eV": -0.01, "rates": {"100 °C": {"prefactor_THz": 4.9, "log10_of_the_rate_per_second": {"r²SCAN": 5.1, "HSE06": 5.3, "DD-PBE0": 5.3, "HISS": 5.0, "HSE06, relaxed": 5.3}, "range_in_decades": 0.3, "H's_rate_over_D's": 1.1}, "250 °C": {"prefactor_THz": 5.0, "log10_of_the_rate_per_second": {"r²SCAN": 7.2, "HSE06": 7.4, "DD-PBE0": 7.4, "HISS": 7.2, "HSE06, relaxed": 7.4}, "range_in_decades": 0.2, "H's_rate_over_D's": 1.1}, "400 °C": {"prefactor_THz": 5.0, "log10_of_the_rate_per_second": {"r²SCAN": 8.5, "HSE06": 8.6, "DD-PBE0": 8.6, "HISS": 8.4, "HSE06, relaxed": 8.6}, "range_in_decades": 0.2, "H's_rate_over_D's": 1.1}}}, {"hop": "the proton moves to another O", "saddles_on_the_way": 1, "H_moves_Å": [1.31], "film's_change": {"furthest_move": "O by 0.66 Å", "move_over_0.5_Å": "1 O"}, "saddle": {"its_unstable_mode_moves_most": "H", "hydrogen": [{"nearest_O_Å": 1.174, "next_O_Å": 1.32, "between_those_O_Å": 2.39, "nearest_O's_metals": "Ga at 1.92 Å (4 O), In at 2.12 Å (6 O), In at 2.24 Å (5 O)", "Bader_charge_e": 0.61}], "atoms_within_3.5_Å_of_the_moving_H_xyz": "H 0.00 0.00 0.00; O -0.38 1.11 -0.06; O 0.88 -0.85 0.49; In 0.86 0.83 1.78; In 0.46 1.76 -1.90; Ga -1.93 1.54 0.99; O 0.50 -0.29 -2.72; O 2.36 1.07 -1.12; In 2.35 -0.96 -1.38; O -1.15 0.96 2.52; O -3.08 0.73 -0.15; In 1.03 -2.95 0.84; O 1.36 -2.91 -1.27", "imaginary_wavenumber_cm⁻¹": 1000}, "end": {"hydrogen_is": "a hydroxyl", "hydrogen": [{"nearest_O_Å": 0.981, "next_O_Å": 2.13, "between_those_O_Å": 2.71, "nearest_O's_metals": "Ga at 1.98 Å (4 O), In at 2.17 Å (6 O), In at 2.25 Å (5 O)", "Bader_charge_e": 0.61}]}, "end_over_the_start_eV": {"r²SCAN": 0.71, "HSE06": 0.71, "DD-PBE0": 0.71, "HISS": 0.72, "HSE06, relaxed": 0.7}, "barrier_eV": {"r²SCAN": 0.89, "HSE06": 0.89, "DD-PBE0": 0.91, "HISS": 0.98, "HSE06, relaxed": 0.89}, "barrier's_range_across_methods": {"eV": 0.09, "percent_of_their_mean": 10}, "zero-point_change_eV": -0.11, "rates": {"100 °C": {"prefactor_THz": 110.0, "log10_of_the_rate_per_second": {"r²SCAN": 2.1, "HSE06": 2.0, "DD-PBE0": 1.7, "HISS": 0.8, "HSE06, relaxed": 2.0}, "range_in_decades": 1.2, "H's_rate_over_D's": 4.1}, "250 °C": {"prefactor_THz": 34.0, "log10_of_the_rate_per_second": {"r²SCAN": 5.0, "HSE06": 5.0, "DD-PBE0": 4.7, "HISS": 4.1, "HSE06, relaxed": 4.9}, "range_in_decades": 0.9, "H's_rate_over_D's": 2.9}, "400 °C": {"prefactor_THz": 18.0, "log10_of_the_rate_per_second": {"r²SCAN": 6.6, "HSE06": 6.6, "DD-PBE0": 6.4, "HISS": 5.9, "HSE06, relaxed": 6.6}, "range_in_decades": 0.7, "H's_rate_over_D's": 2.4}}}]}, {"charge": "−1", "start": {"hydrogen_is": "H on metal", "hydrogen": [{"nearest_O_Å": 2.463, "its_metals": "Zn at 1.63 Å (3 O), Ga at 1.90 Å (4 O)", "Bader_charge_e": -0.45}]}, "search": "22 relaxations at neighbouring places, 13 NEBs and 16 saddles", "ionising": "It can give electrons to the conduction band, as it becomes a hydroxyl. In r²SCAN the lowest such way found has its top 1.25 eV over the start. That is only an upper bound, and has no rate, since the band lies well over its true edge at this k-point.", "hops": [{"hop": "H moves among the metals", "saddles_on_the_way": 2, "H_moves_Å": [2.23], "film's_change": {"furthest_move": "O by 1.34 Å", "move_over_0.5_Å": "2 O and 1 Zn", "bonds_broken": "1 Ga–O and 4 Zn–O", "bonds_made": "2 Zn–O"}, "saddle": {"its_unstable_mode_moves_most": "H", "hydrogen": [{"nearest_O_Å": 2.494, "its_metals": "Zn at 1.63 Å (4 O)", "Bader_charge_e": -0.44}], "atoms_within_3.5_Å_of_the_moving_H_xyz": "H 0.00 0.00 0.00; Zn -0.44 -0.38 -1.53; Zn 0.92 -2.22 0.52; O 0.95 1.08 -2.04; O 0.49 -1.38 2.12; Ga 1.68 2.01 -0.67; O -0.17 -2.48 -1.07; O -2.19 0.82 1.54; Zn -1.06 -0.26 2.59; Zn 1.73 0.18 2.23; O -2.59 -0.77 -1.02; O 2.43 1.33 0.85; Ga -3.40 0.10 0.36", "imaginary_wavenumber_cm⁻¹": 74}, "end": {"hydrogen_is": "H on metal", "hydrogen": [{"nearest_O_Å": 2.436, "its_metals": "Ga at 1.59 Å (3 O)", "Bader_charge_e": -0.42}]}, "end_over_the_start_eV": {"r²SCAN": -0.09, "HSE06": -0.07, "DD-PBE0": -0.08, "HISS": -0.16, "HSE06, relaxed": -0.07}, "barrier_eV": {"r²SCAN": 0.4, "HSE06": 0.48, "DD-PBE0": 0.48, "HISS": 0.5, "HSE06, relaxed": 0.48}, "barrier's_range_across_methods": {"eV": 0.1, "percent_of_their_mean": 21}, "zero-point_change_eV": -0.05, "rates": {"100 °C": {"prefactor_THz": 81.0, "log10_of_the_rate_per_second": {"r²SCAN": 8.5, "HSE06": 7.5, "DD-PBE0": 7.4, "HISS": 7.2, "HSE06, relaxed": 7.5}, "range_in_decades": 1.3, "H's_rate_over_D's": 1.2}, "250 °C": {"prefactor_THz": 67.0, "log10_of_the_rate_per_second": {"r²SCAN": 10.0, "HSE06": 9.2, "DD-PBE0": 9.2, "HISS": 9.0, "HSE06, relaxed": 9.2}, "range_in_decades": 0.9, "H's_rate_over_D's": 1.1}, "400 °C": {"prefactor_THz": 62.0, "log10_of_the_rate_per_second": {"r²SCAN": 10.8, "HSE06": 10.2, "DD-PBE0": 10.2, "HISS": 10.1, "HSE06, relaxed": 10.2}, "range_in_decades": 0.7, "H's_rate_over_D's": 1.1}}}, {"hop": "H moves among the metals", "saddles_on_the_way": 2, "H_moves_Å": [3.55], "film's_change": {"furthest_move": "O by 1.28 Å", "move_over_0.5_Å": "4 O", "bonds_broken": "3 Zn–O", "bonds_made": "1 Zn–O"}, "saddle": {"its_unstable_mode_moves_most": "H", "hydrogen": [{"nearest_O_Å": 2.373, "its_metals": "Zn at 1.75 Å (4 O), Zn at 2.08 Å (4 O)", "Bader_charge_e": -0.47}], "atoms_within_3.5_Å_of_the_moving_H_xyz": "H 0.00 0.00 0.00; Zn -0.04 0.46 1.69; Zn 0.32 0.36 -2.03; O -1.73 0.18 -1.61; O 0.82 -1.59 -1.57; O -1.27 1.82 0.99; Zn 1.92 -1.53 0.07; O 1.69 -0.65 1.69; In -1.19 -2.03 -1.10; Ga -2.46 1.00 -0.15; O -0.73 -3.03 0.86; O 1.56 1.87 -2.23; O -0.91 -0.84 3.06; Zn 2.73 1.00 1.82; O 1.09 1.70 2.79", "imaginary_wavenumber_cm⁻¹": 408}, "end": {"hydrogen_is": "H on metal", "hydrogen": [{"nearest_O_Å": 2.505, "its_metals": "In at 1.90 Å (5 O), Zn at 2.11 Å (4 O), Ga at 2.14 Å (4 O)", "Bader_charge_e": -0.5}]}, "end_over_the_start_eV": {"r²SCAN": 0.05, "HSE06": 0.03, "DD-PBE0": 0.02, "HISS": 0.0, "HSE06, relaxed": 0.04}, "barrier_eV": {"r²SCAN": 0.8, "HSE06": 0.85, "DD-PBE0": 0.85, "HISS": 0.89, "HSE06, relaxed": 0.85}, "barrier's_range_across_methods": {"eV": 0.09, "percent_of_their_mean": 11}, "zero-point_change_eV": -0.06, "rates": {"100 °C": {"prefactor_THz": 130.0, "log10_of_the_rate_per_second": {"r²SCAN": 3.4, "HSE06": 2.7, "DD-PBE0": 2.7, "HISS": 2.2, "HSE06, relaxed": 2.7}, "range_in_decades": 1.2, "H's_rate_over_D's": 1.7}, "250 °C": {"prefactor_THz": 99.0, "log10_of_the_rate_per_second": {"r²SCAN": 6.3, "HSE06": 5.8, "DD-PBE0": 5.8, "HISS": 5.5, "HSE06, relaxed": 5.8}, "range_in_decades": 0.9, "H's_rate_over_D's": 1.5}, "400 °C": {"prefactor_THz": 87.0, "log10_of_the_rate_per_second": {"r²SCAN": 8.0, "HSE06": 7.6, "DD-PBE0": 7.6, "HISS": 7.3, "HSE06, relaxed": 7.6}, "range_in_decades": 0.7, "H's_rate_over_D's": 1.4}}}]}], "note_on_the_runs": "A run of rough relaxations has up to four, with the time of all and the steps of the longest.", "run_times": ["rough r²SCAN relaxations of a search, in our DFT code, 11 runs (169 atoms): 80 to 684 s each on 8 vCPUs (AMD EPYC).", "rough r²SCAN bands, with their saddles and descents, in our DFT code, 36 runs (169 atoms): 247 to 1,664 s each on 8 vCPUs (AMD EPYC, Intel Xeon).", "r²SCAN saddle search and single point, in our DFT code, 6 runs (169 atoms): 242 to 595 s each on 8 vCPUs (AMD EPYC).", "single points in HSE06, DD-PBE0, HISS, with the search for lower states, in our DFT code, 8 runs (169 atoms): 37 to 60 s each on one H200.", "HSE06 saddle search and single point, in our DFT code (169 atoms): 31 s on one H100.", "r²SCAN relaxation and single point, in our DFT code, 5 runs (169 atoms): 214 to 286 s each on 8 vCPUs (AMD EPYC).", "HSE06 relaxation and single point, in our DFT code, 4 runs (169 atoms): 21 to 29 s each on one H200.", "the whole cell's rough r²SCAN force constants, by finite differences, in our DFT code, 6 runs (169 atoms): 186 to 210 s each on one H200.", "HSE06 saddle search and single point, in our DFT code, 4 runs (169 atoms): 25 to 46 s each on one H200.", "HSE06 relaxation and single point, in our DFT code (169 atoms): 25 s on one H100.", "single points in HSE06, DD-PBE0, HISS, with the search for lower states, in our DFT code, 2 runs (169 atoms): 47 to 70 s each on one H100.", "the whole cell's rough r²SCAN force constants, by finite differences, in our DFT code, 2 runs (169 atoms): 200 to 205 s each on one H100.", "single points in r²SCAN, HSE06, DD-PBE0, HISS, with the search for lower states, in our DFT code, 2 runs (169 atoms): 41 to 49 s each on one H100."]}